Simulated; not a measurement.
{"formula": "CeI2Br6", "space_group": "C2/c", "property": "relaxed structure and formation energy", "method": {"name": "r²SCAN+rVV10", "program": "dft", "known_error": "On crystals of molecules or chains in our tests, it missed measured formation enthalpies by 0.07 eV per atom and volumes by 3% on average. Its competing phases and elements may have used any of our builds. Put on one zero, their energies agreed within 0.13 meV per atom in nine of ten, but about one magnetic run in fifty ended in another state."}, "notes": ["The values with spin–orbit coupling rest on a further run, with no atom moved. All the others leave it out.", "The hull is built from a list of measured and predicted phases of these elements, in the same method. Most of those were relaxed by a learned potential and then loosely by DFT, which in a few left the potential's cell as it was.", "A label such as Br1 counts that element's sites, in the structure's order.", "The formation energy is relative to fcc Ce, solid I₂ and solid Br₂.", "Our list of phases has no other structure of this formula, so none was compared.", "r²SCAN leaves the 4f electron of trivalent Ce at the Fermi level, which can make an insulator a metal. A partly filled 4f shell has several states in r²SCAN, and a calculation can end in one that is up to 0.1 eV per atom above the lowest.", "Its two gaps alone don't show whether spin–orbit coupling has inverted the bands.", "With spin–orbit coupling a gap in r²SCAN+rVV10 is usually too narrow, unless the bands are inverted, so it needn't be nearer the real one than the gap without."], "caution": "Some of these results are doubtful; see the notes after them.", "structure": {"cell": {"a": 14, "b": 12.969, "c": 7.716, "beta": 98.78}, "sites": [["Ce", "4e", 0, 0.0868, 0.25], ["I", "8f", 0.1368, 0.5001, 0.1621], ["Br", "8f", 0.1049, 0.0749, 0.9576], ["Br", "8f", 0.1245, 0.2246, 0.406], ["Br", "8f", 0.1343, 0.3534, 0.9095]], "relaxed_in": "r²SCAN+rVV10", "before_relaxation": {"source": "a calculated one from the Alexandria database", "space_group": "C2/c", "cell": {"a": 15.502, "b": 13.795, "c": 8.123, "beta": 99.65}, "sites": [["Ce", "4e", 0, 0.0761, 0.25], ["I", "8f", 0.1373, 0.4997, 0.1594], ["Br", "8f", 0.0911, 0.0761, 0.9629], ["Br", "8f", 0.1193, 0.2047, 0.3886], ["Br", "8f", 0.1375, 0.3691, 0.9088]]}}, "values": {"formation_energy_eV_per_atom": -0.945, "energy_above_hull_meV_per_atom": 60, "cohesive_energy_eV_per_atom": 2.74, "band_gap_eV": 0.26, "gap_is_direct": true, "least_direct_gap_eV": 0.26, "density_g_per_cm3": 4.19, "volume_Å3_per_atom": 38.46, "magnetic_order": "none", "formation_energy_with_spin_orbit_eV_per_atom": -0.951, "band_gap_with_spin_orbit_eV": 0.09, "least_direct_gap_with_spin_orbit_eV": 0.11, "dimensions_of_bonding": 1, "is_polar": false, "nearest_neighbours_Å": {"Ce–Br": 2.65, "I–Br": 2.7}, "neighbours": {"Ce": "6 Br (2 at 2.65, 2 at 2.88 and 2 at 2.90 Å) [CeBr₆ octahedron, angles 79 to 97°]", "I": "2 Br at 2.70 and 2.72 Å (178° apart)", "Br1": "2 Ce at 2.88 and 2.90 Å (101° apart)", "Br2": "1 Ce at 2.65 Å", "Br3": "2 I at 2.70 and 2.72 Å (91° apart)"}, "lowest_mixture_of_other_formulas": [{"formula": "CeBr4", "space_group": "I4_1/a", "share_of_atoms": 0.556, "formation_energy_eV_per_atom": -1.754, "structure_is_by_analogy": true}, {"formula": "IBr", "space_group": "Cmcm", "share_of_atoms": 0.444, "formation_energy_eV_per_atom": -0.07, "structure_is_from": "the Materials Project"}], "energy_above_that_mixture_meV_per_atom": 60}, "notes_on_the_results": {"notes": ["DFT reaches this structure both by itself and after a learned potential has taken the relaxation's first steps. No distortion of lower symmetry was looked for, except any that an order of spins or orbitals brings, so the crystal may be unstable against one.", "With a gap as narrow as this crystal's, r²SCAN+rVV10 can put the wrong valley lowest, as it does in Ge.", "Through its 6 Br, Ce shares edges with 2 Ce. That count leaves out I.", "The strongest bonds, judged by their lengths, form chains, and the shortest contact between those is Br–Br at 3.65 Å.", "No moments survive from a start with parallel spins.", "The band gap is direct, at Γ. The conduction bands are as low at the zone-boundary point k = (0.5, 0.5, 0), to within 0.01 eV. Here k is in the reciprocal axes of the conventional cell.", "In r²SCAN+rVV10, a gap as narrow as this crystal's is often half the real one, or less.", "Its Ce comes out tetravalent, with no moment, which is doubtful in a compound without N, O, F or Cl: in our tests Ce was trivalent in all 30 such compounds that had a gap and a measured structure, though most of their formulas ask for that. So the real crystal, if it exists, may have moments on Ce, and then a narrower gap or none, whatever the method's usual error."]}, "run_times": {"relaxation_and_ground_state": ["The learned potential PET-MAD, first guess at the structure, which DFT may not use (18 atoms): 15 s on 4 vCPUs (AMD EPYC).", "r²SCAN+rVV10 single point, 5 runs (18 atoms): from 12 s (12 k-points, spin-polarised) to 20 s (64 k-points) on 16 vCPUs (Intel Xeon), summing to 82 s.", "r²SCAN+rVV10 single point, 2 runs (18 atoms, 24 k-points): 11 s (light settings) and 15 s on 4 vCPUs (Intel Xeon).", "r²SCAN+rVV10 relaxation, 4 runs (18 atoms): from 14 s (75 k-points, 2 steps) to 41 s (30 k-points, 11 steps) on 16 vCPUs, summing to 92 s.", "r²SCAN+rVV10 single point with band energies, 2 runs (18 atoms, 36 k-points): 13 s (bands at 27 k-points) and 99 s (bands at 76 k-points) on 16 vCPUs (Intel Xeon).", "r²SCAN+rVV10+SOC single point with band energies, 2 runs (18 atoms, 24 k-points): 32 s (bands at 11 k-points) and 32 s (with a search for the band edges over many further k-points) on 16 vCPUs (Intel Xeon).", "Together these used 96 vCPU-minutes."]}}